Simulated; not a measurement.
{"material": "amorphous Ti₀.₉Al₀.₁O₁.₉₅ on Si", "family": "amorphous insulators on silicon, germanium and other cubic channels", "design": {"channel": "Si", "host": "Ti", "guest": "Al", "share": 0.1, "nitrogen": 0}, "what": "band alignment of amorphous Ti₀.₉Al₀.₁O₁.₉₅ and Si(001), as the mean of 10 stacks", "method": "A stack is periodic, with two abrupt interfaces on Si(001), and has no native oxide, interlayer or hydrogen. No fixed charge is added. The insulator has just enough extra anions to take the electrons of the faces' cut bonds. The insulator was melted and quenched between the faces by the learned potential PET-MAD, with every mass set to 25 u, under restraints that keep the channel whole, its back bonds free of anions, the anions apart and the film unpolarised. Then r²SCAN relaxed it for up to about eight steps at one k-point, with the channel's inner planes held, and lined up the two sides by the potentials at their atoms. The insulator's edges are medians over 6 cells of the glass alone, which PET-MAD quenched and r²SCAN relaxed. They are from PBE0 with 1/ε∞ of exact exchange, in one snapshot of PET-MAD's zero-point and 300 K vibrations. The channel's edges are HSE06's at r²SCAN's lattice, with the valence edge raised as spin–orbit coupling raises r²SCAN's. The code is our DFT code, but for the channel's lattice and spin–orbit shift and the glass's ε∞, which are VASP's. VASP is version 6.6.1, in our patched build r9 for the channel, and our patched build r10 for the permittivity. Stacks and cells of the glass are tested by their structures, with limits of our own, and those that fail are left out of the means. A stack fails if no chain of bonds leads through its insulator, if it holds a molecule of N₂, or if it partly crystallised. A cell of the glass fails for either of the last two reasons, and also counts as partly crystallised if neighbouring cations' bond-order vectors q₆ overlap by over 0.5 on average. One with a bond between two anions is also run in r²SCAN on 2×2×2 k-points, and fails unless it has a gap of at least 0.5 eV there. Any that fail several tests are counted under only one. The method's own check against measurements was made without these tests. In 6 of the 6 cells of the glass that count, the conduction edge passes over a different number of empty levels in the snapshot than at rest, so its shift with the vibrations is partly a change of level. PET-MAD gives forces in two ways, as the gradient of its energy and by a quicker direct prediction, which needn't agree with it. The glass alone was quenched with the gradient. The stacks, and the glasses in the method's own check against measurements, were quenched with the direct forces. On average, the middles of the stacks' films are 98% as dense as the glass. The optical permittivity is from r²SCAN in VASP.", "check_against_measurements": {"summary": "This method failed its check, against internal photoemission from one group on 12 channels and photoemission from seven groups on silicon. Between channels, a change in the insulator's conduction edge over the channel's valence edge was 0.68 eV off (root mean square), where 0.5 was allowed and predicting no change gives 0.70. A change of insulator was 0.69 eV off for electrons, against 0.64, and 0.87 for holes, against 0.92. Without silica, both were about twice as far off as predicting no change. Against internal photoemission, the conduction edges of insulators other than silica lay 0.5 eV too low on silicon, on average, and 0.5 eV too high on germanium. Barriers for holes were 0.7 eV too high on average, and Al₂O₃'s and HfO₂'s on silicon 0.9 to 2.3 eV too high. Nine of the alloy channels weren't compared, SiGe among them. The channel's gap, which the barrier for electrons subtracts, is unchecked, as are the density, the permittivity and the bonds.", "properties": {}}, "caveats": ["The potential feels no long-range field, and it sets where the ions near the interface end up, and so the interface's dipole. Melting eight pairs again in r²SCAN moved their mean barriers by up to 0.7 eV, and the standard errors leave that out.", "A stack has a gap if r²SCAN gives it over 0.3 eV at its one k-point. The others are averaged in, and the mean is unsound if they are the majority.", "By our own rule, a cell is partly crystallised if its cations' strongest Bragg peak is over half a perfect crystal's. Glassy ones have 0.15 to 0.4 of it, and some lie between.", "The hybrid's gaps of these glasses can miss those of real films by about 2 eV either way. Silica's is 9.9 eV against a measured 8.9 (Afanas'ev and Stesmans, 2000)."], "against_photoemission": "This very pair wasn't compared. In the check's TiO₂ on Si, the barrier for holes is 1.13 eV above one group's measured value. This design may miss by another amount.", "percent_of_stacks_with_a_gap": 50.0, "channel_gap_ev": 1.117, "values": {"electron_barrier_ev": 0.266, "hole_barrier_ev": 3.431, "insulator_gap_ev": 4.814, "density_g_cm3": 3.153, "optical_permittivity": 4.28}, "standard_errors_of_sampling": {"electron_barrier_ev": 0.074, "hole_barrier_ev": 0.094, "insulator_gap_ev": 0.094, "density_g_cm3": 0.065, "optical_permittivity": 0.083}, "standard_deviation_between_stacks_ev": 0.153, "with_the_glass_edges_from": {"r2scan": {"electron_barrier_ev": -0.51, "hole_barrier_ev": 2.775}, "hse06": {"electron_barrier_ev": 0.029, "hole_barrier_ev": 3.445}, "dielectric_dependent_pbe0_at_rest": {"electron_barrier_ev": 0.314, "hole_barrier_ev": 3.748}}, "tests_of_the_structures": {"stacks": {"calculated": 10, "passed": 10}, "cells_of_the_glass": {"calculated": 6, "passed": 6}}, "definitions": "The barrier for holes is the channel's valence edge less the insulator's, and that for electrons is the insulator's conduction edge less the channel's. By our own rule, the glass's valence edge passes over one filled level for every 20 anions, which in oxides usually puts it 0.2 to 0.7 eV under the highest, and with nitrogen can put it further. Its conduction edge passes over up to as many empty levels that are spread over fewer than ten atoms.", "run_times": ["r²SCAN and HSE06 on the channel's crystal in our DFT code (8 atoms): 26 s on 16 vCPUs (Intel Xeon).", "melt and quench of the insulator on the channel with PET-MAD, 10 runs (222 atoms): 589 to 4,146 s each on 16 vCPUs (AMD EPYC, Intel Xeon).", "r²SCAN relaxation of the stack in our DFT code, 10 runs (222 atoms): 184 to 561 s each on 16 vCPUs (AMD EPYC, Intel Xeon).", "melt, quench and vibrations of the glass with PET-MAD, on its energy's gradient, 6 runs (106 atoms): 1,972 to 2,192 s each on 4 vCPUs (Intel Xeon).", "r²SCAN relaxation of the glass in our DFT code, 6 runs (106 atoms): 150 to 600 s each on 16 vCPUs (AMD EPYC).", "levels of the glass in our DFT code, once with HSE06 and twice with dielectric-dependent PBE0, 6 runs (106 atoms): 259 to 404 s each on 16 vCPUs (AMD EPYC)."]}